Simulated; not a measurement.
{"formula": "RbKUO4", "space_group": "I4mm", "property": "electric field gradients and quadrupole couplings", "method": {"name": "r²SCAN", "program": "dft", "known_error": "In our tests on 74 crystals, 83 quadrupole couplings of various elements lay typically 10% from the measured ones, and within 25% four times in five, though small ones can be far off."}, "notes": ["The gradients are for atoms at rest. Vzz is the tensor's principal value of largest size. A coupling is the size of eQVzz/h, for the isotope's tabulated quadrupole moment Q (Stone, IAEA, INDC(NDS)-0833, 2021). A site's number counts its element's sites in the structure's order. The gradients are calculated with harder PAW data than usual, which can change the gradients at elements other than U by about a tenth.", "Spin–orbit coupling is left out, which can move the gradients at and beside U. In our tests it moved some heavy elements' by next to nothing, and Bi's in Bi₂Se₃ by over half.", "The remaining notes are on the crystal's structure and ground state.", "Where empty 5f levels set the gap, that in r²SCAN can be far narrower than a hybrid functional's, and we haven't tested it against measurement.", "With spin–orbit coupling a gap in r²SCAN is usually too narrow, so it needn't be nearer the real one than the gap without."], "structure": {"cell": {"a": 4.352, "c": 13.611}, "sites": [["Rb", "2a", 0, 0, 0], ["K", "2a", 0, 0, 0.3031], ["U", "2a", 0, 0, 0.6546], ["O", "2a", 0, 0, 0.5125], ["O", "2a", 0, 0, 0.7959], ["O", "4b", 0, 0.5, 0.1563]], "relaxed_in": "r²SCAN", "starting_structure": "a calculated one from the Alexandria database"}, "values": {"sites": {"Rb": {"Vzz_1e21_V_per_m2": -2.81, "asymmetry": 0.0, "isotope": "87Rb", "quadrupole_coupling_size_MHz": 9.07, "highest_NQR_line_MHz": 4.53}, "K": {"Vzz_1e21_V_per_m2": -0.76, "asymmetry": 0.0, "isotope": "39K", "quadrupole_coupling_size_MHz": 1.11, "highest_NQR_line_MHz": 0.555}, "U": {"Vzz_1e21_V_per_m2": 38.5, "asymmetry": 0.0, "Vzz_axis": "along c (towards a neighbouring O)"}, "O1": {"Vzz_1e21_V_per_m2": 1.59, "asymmetry": 0.0, "isotope": "17O", "quadrupole_coupling_size_MHz": 0.982, "highest_NQR_line_MHz": 0.295}, "O2": {"Vzz_1e21_V_per_m2": 1.12, "asymmetry": 0.0, "isotope": "17O", "quadrupole_coupling_size_MHz": 0.693, "highest_NQR_line_MHz": 0.208}, "O3": {"Vzz_1e21_V_per_m2": -2.89, "asymmetry": 0.46, "isotope": "17O", "quadrupole_coupling_size_MHz": 1.79, "highest_NQR_line_MHz": 0.517}}}, "ground_state": {"method": "r²SCAN", "program": "dft", "energy_above_hull_meV_per_atom": 4, "magnetic_order": "none"}, "run_times": {"this_property": ["r²SCAN single point with electric field gradients (7 atoms, 288 k-points, 800 eV cutoff): 56 s on 4 vCPUs (Intel Xeon)."]}}